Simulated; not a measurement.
{"formula": "Sc2RuPtGa4", "space_group": "Amm2", "property": "plasma frequency and Fermi velocity", "method": {"name": "r²SCAN", "program": "The DFT code and BoltzTraP2 26.3.1", "known_error": "In our tests on 28 metals, its plasma frequencies missed the measured ones by 13% in the median and were mostly too high, most of all in the magnets Fe and FeSn, at 1.7 and 2.6 times the measured."}, "notes": ["BoltzTraP2 interpolated the bands from 684 irreducible k-points. The sums over the Fermi surface are at 300 K, without spin–orbit coupling. The plasma frequency is Drude's, unscreened. All electrons are taken to have one mean free path λ, which isn't calculated. Correlations that make electrons heavier are left out."], "structure": {"cell": {"a": 6.566, "b": 4.221, "c": 9.69}, "sites": [["Sc", "2a", 0, 0, 0], ["Sc", "2b", 0.5, 0, 0.1635], ["Ru", "2a", 0, 0, 0.2805], ["Pt", "2b", 0.5, 0, 0.8761], ["Ga", "4c", 0.1976, 0, 0.7091], ["Ga", "4c", 0.2981, 0, 0.4459]], "relaxed_in": "r²SCAN", "starting_structure": "a calculated one from the Open Quantum Materials Database"}, "values": {"plasma_frequency_eV": 4.04, "rms_fermi_velocity_1e5_m_per_s": 4.12, "resistivity_times_mean_free_path_1e-16_ohm_m2": 13.2, "lowest_plasma_frequency_eV": 3.29, "highest_plasma_frequency_eV": 4.81, "resistivity_times_mean_free_path_along_best_axis_1e-16_ohm_m2": 9.62, "resistivity_times_mean_free_path_along_worst_axis_1e-16_ohm_m2": 19.3}, "ground_state": {"method": "r²SCAN", "program": "dft", "energy_above_hull_meV_per_atom": 60, "magnetic_order": "none"}, "notes_on_the_results": {"notes": ["The plasma frequency is 4.81 eV along b, 3.87 along c and 3.29 along a, with a root mean square of 4.04. On their own k-mesh, these sums have 0.62 states per eV and atom at the Fermi level.", "The resistivity times λ is 9.62 × 10⁻¹⁶ Ω m² along b, 14.0 along c and 19.3 along a, with a harmonic mean of 13.2."]}, "run_times": {"this_property": ["r²SCAN single point with band energies (8 atoms, 320 k-points, bands at 108 k-points): 24 s on 4 vCPUs (AMD EPYC).", "r²SCAN single point with band energies, 4 runs (8 atoms, 320 k-points): from 11 s (bands at 264 k-points) to 22 s (bands at 684 k-points) on 16 vCPUs (AMD EPYC), summing to 72 s.", "BoltzTraP2, band interpolation and Boltzmann transport, 3 runs (8 atoms, 6 bands): from 4 s (108 irreducible k-points) to 5 s (684 irreducible k-points) on 4 vCPUs (AMD EPYC), summing to 14 s.", "Together these used 22 vCPU-minutes."]}}